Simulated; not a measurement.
{"formula": "BaZn3Sb3", "space_group": "R-3", "property": "Bader charges", "method": {"name": "r²SCAN+rVV10, with Bader's analysis of the density", "program": "our DFT code", "known_error": "In our tests on over 100 crystals, our DFT code's and VASP's mean charges of an element differed by 0.01 e in the median, and by about 0.3 e at most, in perchlorates, where our DFT code's match a calculation with all the electrons."}, "notes": ["A Bader charge is not an oxidation state: in a salt it's usually smaller, and in an alloy it also counts how the atoms share the space.", "Our own script averages the atoms' charges, and gives any maximum of the density on a bond between two like atoms of a non-metal or metalloid to those atoms.", "Electrons between the atoms, as in an electride, count as an atom's unless the density has a maximum there.", "The values leave out spin–orbit coupling."], "values": {"mean_charges_e": {"Ba": 1.31, "Zn": 0.31, "Sb": -0.74}, "mean_basin_volumes_Å3": {"Ba": 29.4, "Zn": 17.8, "Sb": 40.1}}, "structure": {"cell": {"a": 7.561, "c": 24.75}, "sites": [["Ba", "6c", 0, 0, 0.1668], ["Zn", "18f", -0.0003, 0.3459, 0.6303], ["Sb", "18f", 0.0001, 0.3193, 0.407]], "relaxed_in": "r²SCAN+rVV10", "starting_structure": "a calculated one from the Alexandria database"}, "ground_state": {"method": "r²SCAN+rVV10", "program": "our DFT code", "energy_above_hull_meV_per_atom": 108, "magnetic_order": "none"}, "run_times": {"this_property": ["Our DFT code, r²SCAN+rVV10 single point with Bader charges (14 atoms, 245 k-points): 31 s on 16 vCPUs (Intel Xeon)."]}}